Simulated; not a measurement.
{"formula": "MoFeGa", "space_group": "P-62m", "property": "magnetic ground state among collinear orders", "method": {"name": "r²SCAN", "program": "dft", "known_error": "On metals of V to Ni other than oxides and halides in our tests, it told rightly whether a magnet has a net moment or is an antiferromagnet in 82 of 96, made strong magnets' net moments 14% too large on average, and gave moments to 13 of 22 that have no magnetic order. Its competing phases and elements may have used any of our builds. Put on one zero, their energies agreed within 0.13 meV per atom in nine of ten, but about one magnetic run in fifty ended in another state."}, "notes": ["The moments are spins alone, and a site's is that within a sphere whose radius is about 0.4 of its atom's shortest bond.", "A label such as Fe1 counts that element's sites, in the structure's order.", "r²SCAN puts the magnetic metals Cr, Fe and Co too low in energy beside many of their compounds, so one that has been made can seem unstable, most of all where that element is among its competing phases.", "Plain r²SCAN's moments in the antiferromagnetic metals that we tested were about right where the measured ones are large, but 1 to 2 μB too high where those are about 2 μB or less. Plain r²SCAN also gives moments, small or large, to many metals that have no magnetic order."], "caution": "Some of these results are doubtful; see the notes after them.", "structure": {"cell": {"a": 7.143, "c": 2.785}, "sites": [["Mo", "3f", 0.3575, 0, 0], ["Fe", "1a", 0, 0, 0], ["Fe", "2d", "1/3", "2/3", 0.5], ["Ga", "3g", 0.696, 0, 0.5]], "relaxed_in": "r²SCAN", "starting_structure": "a calculated one from the Alexandria database"}, "values": {"magnetic_order": "antiferromagnetic", "kind_of_order_is_decided_in_this_method": true, "net_moment_μB_per_formula_unit": 0.0, "site_moments_μB": {"Mo": [0.23, -0.23], "Fe1": [2.36, -2.36], "Fe2": [2.32, -2.32]}, "list_of_orders": [{"order": "the ground state's order (spins opposed in all of the Fe1–Fe1 pairs at 2.80 Å, none of the Fe2–Fe2 pairs at 4.13 Å and half of the Fe1–Fe2 pairs at 4.36 Å)", "energy_meV_per_magnetic_atom": -92}, {"order": "spins opposed in all of the Fe1–Fe1 pairs at 2.80 Å, all of the Fe2–Fe2 pairs at 4.13 Å and half of the Fe1–Fe2 pairs at 4.36 Å", "energy_meV_per_magnetic_atom": -66}, {"order": "spins opposed in all of the Fe1–Fe1 pairs at 2.80 Å, 1/3 of the Fe2–Fe2 pairs at 4.13 Å and half of the Fe1–Fe2 pairs at 4.36 Å", "energy_meV_per_magnetic_atom": -62}, {"order": "spins opposed in none of the Fe1–Fe1 pairs at 2.80 Å, none of the Fe2–Fe2 pairs at 4.13 Å and all of the Fe1–Fe2 pairs at 4.36 Å", "energy_meV_per_magnetic_atom": 0}]}, "ground_state": {"method": "r²SCAN", "program": "dft", "energy_above_hull_meV_per_atom": 186}, "notes_on_the_results": {"notes": ["By their coarse meshes of k-points, the list's energies can be several meV off.", "Spins are opposed in all of the Fe1–Fe1 pairs at 2.78 Å and in all of the Fe2–Fe2 pairs at 2.78 Å. The spins form (001) layers 1.4 Å apart, two up and two down.", "This is the lowest state found from 15 collinear starts. The list's distances and energies, per Fe, are from rougher runs with fewer k-points, on the structure relaxed from parallel spins. With the two compared states relaxed and with the full k-points, this state lies 111 meV per Fe below the state that parallel spins led to. Some spins of a parallel start turned over by themselves, so there is no relaxed parallel state to compare with. The list leaves out further states, from −58 up.", "In its magnetic order, a distortion shifts atoms by up to 0.08 Å, which is averaged out in the structure that is given."]}}